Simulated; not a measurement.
{"formula": "K3DyAs2S8", "space_group": "C2/c", "property": "surface energy and band edges", "of": {"face": "(0 1 0)", "termination": "K (out of KS2), with half a plane of K at 0.12 Å, 2 S (out of KS2) at 0.27 Å and 2 As at 2.38 Å beneath it as cut"}, "method": {"name": "r²SCAN+rVV10 on a slab, with HSE06 for the band edges that are marked so", "program": "our DFT code", "known_error": "In our tests on ten faces, ionisation energies were on average 0.4 eV off in HSE06 and 0.8 in r²SCAN, and up to 1.1 and 1.7 too low (MgO), and seven faces' affinities 0.3 and 0.4 eV off on average, and up to 0.9 and 1.2; the surface energy is untested."}, "notes": ["The cut isn't flat, but goes round some atoms.", "The cut breaks 19.9 K–S (3.12 to 3.72 Å) bonds per nm², for the two new faces together.", "The band edges leave out the 4f levels of Dy, which may really lie in the gap and set the ionisation energy or the affinity.", "The slab is bare and stoichiometric. A learned potential (PET-OMat) chose its cut and starting positions, from which r²SCAN+rVV10 relaxed it, with its middle held. A reconstruction may have been missed.", "The remaining notes are on the crystal's structure and ground state.", "Dy is calculated as trivalent, with its 4f electrons held in the core, so their moment and levels are left out. Its PAW file is pslibrary's, regenerated with an added f projector that was set by agreement with VASP.", "The gap in r²SCAN+rVV10 is usually too narrow, but the 4f levels that are left out, above all Pr's and Tb's, can really lie inside a wide gap, and make the real one narrower still."], "values": {"surface_energy_J_per_m2": 0.33, "ionisation_energy_eV": 4.66, "electron_affinity_eV": 2.65, "ionisation_energy_hse06_eV": 5.1, "electron_affinity_hse06_eV": 2.33, "gap_at_face_eV": 2.01, "tensile_surface_stress_averaged_over_directions_N_per_m": 0.2, "outer_atoms_move_out_from_slab_middle_A": {"K": -0.36}}, "structure": {"cell": {"a": 10.313, "b": 18.511, "c": 8.742, "beta": 116.7}, "sites": [["K", "4a", 0, 0, 0], ["K", "4e", 0, 0.236, 0.25], ["K", "4e", 0, 0.4938, 0.25], ["Dy", "4e", 0, 0.7436, 0.25], ["As", "8f", 0.2193, 0.3778, 0.1012], ["S", "8f", 0.0129, 0.3559, 0.5219], ["S", "8f", 0.1793, 0.176, 0.6512], ["S", "8f", 0.2004, 0.1732, 0.064], ["S", "8f", 0.2464, 0.0085, 0.8741]], "relaxed_in": "r²SCAN+rVV10", "starting_structure": "a calculated one from the Materials Project", "slab": {"atoms": 84, "thickness_A": 27.8, "surface_cell": {"a": 8.74, "b": 10.09, "gamma": 114.0}}}, "ground_state": {"method": "r²SCAN+rVV10", "program": "our DFT code", "energy_above_hull_meV_per_atom": 0, "magnetic_order_without_4f_moments": "none"}, "notes_on_the_results": {"notes": ["Another cut of this face gives 0.33 J/m²."]}, "run_times": {"this_property": ["The learned potential PET-OMat, first guess at the structure, which DFT may not use (28 atoms): 15 s on 4 vCPUs (AMD EPYC).", "The learned potential PET-OMat, screening and relaxations of candidate slabs, 5 runs: from 2.0 min (at most 128 atoms, 1 face) to 14 min (at most 128 atoms, 14 faces) on 16 vCPUs, summing to 28 min.", "Our DFT code, r²SCAN+rVV10 relaxation in a fixed cell, 10 runs (cell with vacuum): from 34 s (56 atoms, 4 k-points, 6 steps) to 4.6 min (168 atoms, 2 k-points, 7 steps) on 16 vCPUs (AMD EPYC), summing to 19 min.", "Our DFT code, r²SCAN+rVV10 single point, 19 runs: from 9 s (28 atoms, 18 k-points) to 2.6 min (168 atoms, 4 k-points, cell with vacuum) on 16 vCPUs (AMD EPYC), summing to 13 min.", "Our DFT code, r²SCAN+rVV10 single point with band energies, 6 runs: from 11 s (28 atoms, 20 k-points, bands at 1 k-point) to 4.6 min (168 atoms, 4 k-points, bands at 10 k-points, cell with vacuum) on 16 vCPUs (AMD EPYC), summing to 14 min.", "Our DFT code, r²SCAN+rVV10 single point with band energies (28 atoms, 12 k-points, bands at 1 k-point): 20 s on 4 vCPUs (AMD EPYC).", "Our DFT code, HSE06 single point, 3 runs: from 2.3 min (28 atoms, 12 k-points) to 3.3 h (112 atoms, 2 k-points, cell with vacuum) on 32 vCPUs, summing to 3.8 h.", "Our DFT code, HSE06 single point, 2 runs (56 atoms, 4 k-points, cell with vacuum): 1.7 to 1.8 h each on 16 vCPUs (AMD EPYC).", "Our DFT code, HSE06 single point, out of memory (112 atoms, 2 k-points, cell with vacuum): 14 s on 16 vCPUs (AMD EPYC).", "Together these used 198 vCPU-hours.", "These runs were for 5 cuts of its faces together."]}}